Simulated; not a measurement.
{"formula": "ScAlO3", "space_group": "Pnma", "property": "electronic permittivity and Born charges", "method": {"name": "HSE06 perturbation theory, with the ions held, on the structure from r²SCAN", "program": "dft", "known_error": "In our tests of HSE06 on 19 crystals without moments, the electronic permittivity was typically 2% from the measured one, and at worst 35% too low."}, "notes": ["The indices and the reflectance, at normal incidence, hold well below the gap and above the vibrations, and the polarisability is by Clausius and Mossotti's relation. A single permittivity is a mean over directions, and the single index and the reflectance follow from the mean electronic permittivity. The principal indices are listed lowest first, and the birefringence is their spread.", "Tensors have x along a and y in the plane of a and b, and a Born tensor is that of the atom at its site's listed position, with a row for each direction of the field. An element's sites are numbered in the structure's order.", "The structure's stability wasn't tested in HSE06.", "The remaining notes are on the crystal's structure and ground state.", "The gap in r²SCAN is typically 20 to 30% too narrow, by our tests."], "structure": {"cell": {"a": 5.223, "b": 7.211, "c": 4.928}, "sites": [["Sc", "4c", 0.0695, 0.25, 0.4783], ["Al", "4a", 0, 0, 0], ["O", "4c", 0.4555, 0.25, 0.6208], ["O", "8d", 0.1948, 0.5617, 0.6916]], "relaxed_in": "r²SCAN", "starting_structure": "a measured one from the Crystallography Open Database"}, "values": {"electronic_permittivity": 3.88, "refractive_index": 1.97, "principal_refractive_indices": [1.94, 1.979, 1.986], "birefringence": 0.046, "reflectance_below_the_gap": 0.106, "electronic_polarisability_Å3_per_formula_unit": 5.42, "electronic_permittivity_tensor": [[3.92, 0, 0], [0, 3.76, 0], [0, 0, 3.94]], "born_charges_e": [{"site": "Sc", "mean": 3.79, "tensor": [[3.91, 0, -0.11], [0, 3.51, 0], [0.2, 0, 3.96]]}, {"site": "Al", "mean": 2.99, "tensor": [[3.02, -0.07, 0.28], [0.02, 2.99, 0.21], [0.05, -0.1, 2.95]]}, {"site": "O1", "mean": -2.29, "tensor": [[-2.14, 0, -0.43], [0, -2.22, 0], [-0.48, 0, -2.49]]}, {"site": "O2", "mean": -2.25, "tensor": [[-2.39, 0.11, 0], [0.13, -2.14, -0.11], [-0.04, -0.12, -2.21]]}]}, "ground_state": {"method": "r²SCAN", "program": "dft", "energy_above_hull_meV_per_atom": 14, "magnetic_order": "none"}, "run_times": {"this_property": ["HSE06 single point (20 atoms, 18 k-points): 12 s on 16 vCPUs (AMD EPYC).", "HSE06 DFPT permittivity and Born charges with their ground state (20 atoms, 18 k-points): 3.5 min on 16 vCPUs (Intel Xeon).", "Together these used 59 vCPU-minutes."]}}